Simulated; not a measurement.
{"formula": "VO(TeO3)", "space_group": "P2_1/c", "property": "electric field gradients and quadrupole couplings", "method": {"name": "r²SCAN+U (U = 1 eV on V)", "program": "dft", "known_error": "In our tests on 74 crystals, none a known magnet or with a U, 83 quadrupole couplings lay typically 10% from the measured ones, but small ones can be far off, and in four salts with nearly degenerate d orbitals Fe's Mössbauer splittings were mostly 1.6 to 3 times too large."}, "notes": ["The gradients are for atoms at rest. Vzz is the tensor's principal value of largest size. A coupling is the size of eQVzz/h, for the isotope's tabulated quadrupole moment Q (Stone, IAEA, INDC(NDS)-0833, 2021). A site's number counts its element's sites in the structure's order.", "Spin–orbit coupling is left out, which can move the gradients at and beside Te. In our tests it moved some heavy elements' by next to nothing, and Bi's in Bi₂Se₃ by over half.", "The gradients are those of the magnetic state, whose order, uneven filling of the orbitals or slight distortion can give a site a gradient or an asymmetry that the structure's symmetry forbids. Where it makes a site's atoms differ, the largest is given. An NQR line leaves out the hyperfine field of that order, which would split it.", "The remaining notes are on the crystal's structure and ground state.", "r²SCAN+U can choose the wrong magnetic order, or give one to a crystal that really has none.", "A U can give moments to a compound with one d electron that really has none, as it does the metal SrVO₃, and VO₂, whose ions really pair."], "caution": "The crystal's structure or ground state is in some doubt; see the notes after the results.", "structure": {"cell": {"a": 5.114, "b": 4.944, "c": 12.675, "beta": 106}, "sites": [["V", "4e", 0.1182, 0.2237, 0.067], ["Te", "4e", 0.3223, 0.195, 0.3341], ["O", "4e", 0.0723, 0.0769, 0.2019], ["O", "4e", 0.126, 0.0491, 0.4304], ["O", "4e", 0.2391, 0.548, 0.5142], ["O", "4e", 0.4456, 0.1121, 0.6597]], "relaxed_in": "r²SCAN+U (U = 1 eV on V)", "starting_structure": "a calculated one from the Materials Project"}, "values": {"sites": {"V": {"Vzz_1e21_V_per_m2": 2.83, "asymmetry": 0.64, "Vzz_axis": "at 16° to its shortest bond (to O)", "isotope": "51V", "quadrupole_coupling_size_MHz": 3.56, "highest_NQR_line_MHz": 0.731}, "Te": {"Vzz_1e21_V_per_m2": -42.7, "asymmetry": 0.21}, "O1": {"Vzz_1e21_V_per_m2": 9.95, "asymmetry": 0.46, "isotope": "17O", "quadrupole_coupling_size_MHz": 6.16, "highest_NQR_line_MHz": 1.78}, "O2": {"Vzz_1e21_V_per_m2": 10.2, "asymmetry": 0.54, "isotope": "17O", "quadrupole_coupling_size_MHz": 6.29, "highest_NQR_line_MHz": 1.79}, "O3": {"Vzz_1e21_V_per_m2": -2.09, "asymmetry": 0.34, "isotope": "17O", "quadrupole_coupling_size_MHz": 1.29, "highest_NQR_line_MHz": 0.38}, "O4": {"Vzz_1e21_V_per_m2": 9.93, "asymmetry": 0.15, "isotope": "17O", "quadrupole_coupling_size_MHz": 6.15, "highest_NQR_line_MHz": 1.84}}}, "ground_state": {"method": "r²SCAN+U", "program": "dft", "energy_above_hull_meV_per_atom": 0, "magnetic_order": "ferromagnetic"}, "notes_on_the_results": {"notes": ["By Löwdin's projections, V's d orbitals hold 3.18 electrons, and dxy + dx²−y² − (dxz + dyz)/2 − dz² is +0.40, with z along the axis of Vzz. These counts move charge from anions to cations, so they compare only between sites with like neighbours, and to about 0.03 electron. A positive imbalance makes Vzz more positive, but uneven p orbitals, which aren't counted, often outweigh it.", "The remaining notes are on the crystal's structure and ground state.", "Another structure of this formula, a measured one (COD 1530411) in space group P2_1/c too but with its atoms arranged differently, lies 10 meV per atom above the crystal.", "The gap depends on the magnetic order: on the k-points of the final runs in r²SCAN+U, an order with opposed spins at +1.2 meV per V has a gap about 0.4 eV wider than the given order's.", "The electrons with a U may settle in several states, and this is the lowest that a search found in this cell."]}, "run_times": {"this_property": ["r²SCAN+U single point with electric field gradients (24 atoms, 144 k-points, spin-polarised): 38 s on 16 vCPUs (AMD EPYC).", "r²SCAN+U single point (24 atoms, 144 k-points, spin-polarised): 51 s on 16 vCPUs (AMD EPYC).", "Together these used 24 vCPU-minutes."]}}